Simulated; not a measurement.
{"formula": "Bi2Se3", "space_group": "P-3m1", "property": "spin–orbit splittings at the band edges", "method": {"name": "r²SCAN with spin–orbit coupling", "program": "dft", "known_error": "In our tests on 11 semiconductors with no atom heavier than tellurium, r²SCAN's split-off energies were typically 5% under the measured ones (in Carrier and Wei, arXiv:cond-mat/0403409), while its gaps are usually too narrow, and its spin splittings have had only one test against measurement (Sakano et al., arXiv:1205.3005)."}, "notes": ["The bands, and so the gap, were made self-consistent with spin–orbit coupling, with no atom moved.", "The crystal has an inversion, which with time reversal keeps every level twofold, so no band's spins are split.", "The remaining notes are on the crystal's structure and ground state.", "The ground state's two gaps alone don't show whether spin–orbit coupling has inverted the bands.", "Without spin–orbit coupling, the gap in r²SCAN+rVV10 of a compound of Pb, Bi or Po can be far wider than the real one, as it is in PbTe and Bi₂Te₃.", "With spin–orbit coupling a gap in r²SCAN+rVV10 is usually too narrow, unless the bands are inverted, so it needn't be nearer the real one than the gap without."], "caution": "Some of these results are doubtful; see the notes after them.", "structure": {"cell": {"a": 4.137, "c": 9.974}, "sites": [["Bi", "2d", "1/3", "2/3", 0.1941], ["Se", "1a", 0, 0, 0], ["Se", "2d", "1/3", "2/3", 0.65]], "relaxed_in": "r²SCAN+rVV10", "starting_structure": "a calculated one from the Alexandria database"}, "values": {"r²SCAN_gap_without_the_coupling_eV": 0.76, "r²SCAN_gap_with_the_coupling_eV": 0.12, "valence_top_at": "Γ", "conduction_bottom_at": "Γ", "valence_spin_splitting_meV": 0, "valence_spin_splitting_coefficient_α_eV_Å": 0, "conduction_spin_splitting_meV": 0, "conduction_spin_splitting_coefficient_α_eV_Å": 0}, "measured": ["Measured on Bi2Se3 (tetradymite, R-3m): band gap 0.27 eV (298 K)."], "ground_state": {"method": "r²SCAN+rVV10", "program": "dft", "energy_above_hull_meV_per_atom": 0, "magnetic_order": "none"}, "notes_on_the_results": {"notes": ["In so narrow a gap the coupling may have inverted the bands, which this calculation doesn't check.", "Without the coupling, the conduction edge at Γ has three levels within 1.16 eV. With it, the second pair of levels there lies 1.32 eV higher than the first, and the third 1.70 eV higher. The closest fit to one threefold level has a split-off energy of 1.01 eV. That doesn't count as a value, since levels so far apart may be unrelated, and fit by chance.", "Without the coupling, the valence edge isn't a threefold level that lies clear of the other bands, so it gets no split-off energy.", "The remaining notes are on the crystal's structure and ground state.", "The crystal's relaxation began in space group C2/m with 5 atoms in the primitive cell, and ended within 0.03 Å of the higher symmetry of space group P-3m1."]}, "run_times": {"this_property": ["r²SCAN single point, 2 runs (5 atoms): 5 s (72 k-points) and 6 s (243 k-points) on 4 vCPUs (AMD EPYC).", "r²SCAN single point with band energies, 2 runs (5 atoms, 192 k-points): 5 s (bands at 5 k-points) and 16 s (bands at 233 k-points) on 4 vCPUs (AMD EPYC).", "r²SCAN+SOC single point with band energies (5 atoms, 144 k-points, with a search for the band edges over many further k-points): 7 s on 16 vCPUs (AMD EPYC).", "Together these used 4.0 vCPU-minutes."]}}